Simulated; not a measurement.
{"formula": "AgAlSi2O6", "space_group": "C2/c", "property": "core-level shift in X-ray photoemission", "of": {"line": "Si 2p", "reference": "silicon, in space group 227"}, "method": {"name": "r²SCAN without spin–orbit coupling, with a core electron taken out of one atom in a supercell of 60 atoms, and the valence electrons relaxed (ΔSCF). Our own script subtracts the reference crystal's result", "program": "VASP 6.6.1, with our DFT code and pydefect 0.10.1 for a charged supercell's images", "known_error": "In our tests on 16 lines of oxides with a gap, 11 shifts were 0.4 to 1.5 eV above the measured ones, by 1.1 on average, and the others, which were Ti's and those of the narrow-gap Bi₂O₂Se, were up to 0.8 below them."}, "notes": ["The hole leaves the supercell charged. The screening part includes a correction of +0.82 eV for its periodic images, with the electrons' permittivity of 2.7 to 2.8 that our DFT code gives in r²SCAN.", "Where Si is bonded to oxygen or fluorine, as here, its line is less sure than usual. In our tests on oxides, a second code's shifts differed from VASP's by 0.3 to 0.5 eV.", "Counted from the valence band's top, as the known error's measurements of such crystals are too, a shift tells as much of that top as of the atom's charge. Counted from the Fermi level, as most spectra are, the line would lie higher by up to that top's real distance from the conduction band. The top is r²SCAN's, whose error differs between kinds of state, so a small shift between two crystals with unlike tops may be the functional's.", "The reference is counted from its valence band's top, so the shift is higher than it would be from its Fermi level, by up to its gap. The reference's hole is corrected for its periodic images, and that is subtracted with it.", "A positive shift is a higher binding energy than the reference's. The initial-state part is from the level's depth in the ground state, and the screening part is positive where the hole is screened less well than in the reference. Satellites, vibrations and surfaces are left out.", "The level's depth is from the crystal's own cell, and the screening part from two runs of the supercell with the same settings, with the hole and without. There the hole's atom is a species of its own, and the others may have softer PAW files.", "The reference was calculated at its measured structure.", "The remaining notes are on the crystal's structure and ground state.", "r²SCAN puts Cu's and Ag's filled d levels too high, so such a compound's gap is typically 0.8 to 1.5 eV too narrow, and can close."], "values": {"binding_energy_from_the_valence_band_top_eV": 101.07, "binding_energy_shift_eV": 2.28, "initial_state_part_eV": -0.2, "screening_part_eV": 2.49, "counted_from": "the valence band's top", "reference_counted_from": "the valence band's top"}, "structure": {"cell": {"a": 9.943, "b": 10.891, "c": 5.254, "beta": 113.27}, "sites": [["Ag", "4e", 0, 0.093, 0.25], ["Al", "4e", 0, 0.7737, 0.25], ["Si", "8f", 0.2013, 0.4184, 0.1791], ["O", "8f", 0.0925, 0.3061, 0.0517], ["O", "8f", 0.1272, 0.125, 0.7018], ["O", "8f", 0.1775, 0.4773, 0.4426]], "relaxed_in": "r²SCAN", "starting_structure": "a calculated one from the Alexandria database"}, "ground_state": {"method": "r²SCAN", "program": "our DFT code", "energy_above_hull_meV_per_atom": 45, "magnetic_order": "none"}, "run_times": {"this_property": ["Our DFT code, r²SCAN DFPT permittivity and Born charges with their ground state (20 atoms, 80 k-points, further k-points of its own for the field's response): 33 s on 16 vCPUs (Intel Xeon).", "pydefect, image-charge correction, 2 runs: 2 s each on 4 vCPUs (AMD EPYC).", "Our DFT code, r²SCAN DFPT permittivity and Born charges with their ground state (2 atoms, 9×9×9 k-mesh, further k-points of its own for the field's response): 3 s on 4 vCPUs (AMD EPYC).", "Its runs, timed or not, include those on its reference."]}}